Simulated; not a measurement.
{"material": "amorphous SiO₂/largely crystalline HfO₂ with an oxide layer of 75% Sr and 25% V", "family": "dipole layers between amorphous silica and largely crystalline hafnia", "design": {"dopant": "V", "codopant": "Sr", "share": 75}, "added_cations_1e14_per_cm2": {"Sr": 5.44, "V": 1.81}, "method": "Learned potentials made this structure. NEP89 quenched the two films, and PET-MAD relaxed them, and then, with every mass set to 25 u, melted the middle of the stack at 5000 K, held it at 3200 K for 4.5 ps, cooled it to 1400 K in 9 ps and then to 100 K, and relaxed it. r²SCAN at 500 eV (PAW, Γ point, dipole correction) then relaxed it for up to 12 steps, towards 0.12 eV/Å. Atoms tagged 0 stayed where the potentials put them, and those tagged 2 moved as one body. The undoped stacks' and crystalline oxides' values were calculated beforehand in the DFT code, with the same PAW files. A threshold shift is the vacuum step of a blank, which is the same stack with a layer of HfO₂, less this stack's.", "check_against_measurements": "This method missed its check: for six elements, differences between mean shifts were 0.32 V off, where 0.25 was allowed and predicting no change gives 0.44. That supports a large change's direction, and not its size. The other quantities are unchecked. Measured with Sr alone, in other stacks: the most negative of five caps of unknown dose (Kirsch et al., Applied Physics Letters, 2008), whose shifts were 0.25 to 0.6 V in size (Sivasubramani et al., VLSI Symposium 2007). No measured shift was compared for V.", "limits": "There is no silicon channel, gate metal or fixed charge, and the layer was put at the interface by hand. The potentials have no explicit long-range electrostatics. PET-MAD's energies favour large dipoles more than r²SCAN's do, so it probably exaggerates differences between layers. The slab's free faces can set its gap. The melt's height is fixed by an assumed volume for each oxide, which the added thickness mostly repeats.", "note": "This is one small glass. Its step scatters from glass to glass by 0.6 to 1.2 V, depending on the layer, so only the mean of many is a prediction. A state's shares are as the DFT code divides it among the atoms, and another division would give other shares.", "zero_of_the_shifts": "The blank only adds HfO₂ to HfO₂, which should shift nothing, yet its vacuum step lies 0.26 ± 0.05 V from that of the stack with no layer, for an unknown cause. So the zero of these shifts is unsure by about that much, and those from the blank were mostly more negative than the measured ones.", "threshold_shift_of_all_cells_V": {"mean": -0.966, "standard_error": 0.083, "cells": 128, "mean_from_the_stack_with_no_layer": -0.702}, "r2SCAN": {"vacuum_step_hafnia_less_silica_eV": -2.116, "slab_gap_eV": 2.474, "highest_filled_state_shares": {"O": 0.94, "Si": 0.05, "Hf": 0.0, "V": 0.0, "Sr": 0.02}, "lowest_empty_state_shares": {"O": 0.27, "Si": 0.01, "Hf": 0.02, "V": 0.68, "Sr": 0.02}, "threshold_shift_V": 0.727, "largest_force_left_eV_per_angstrom": 0.03, "dopants": {"Sr": {"effective_coordination_number": 4.97, "oxygen_bond_angstrom": 2.533, "share_of_its_oxygens_on_Si": 0.17, "share_of_its_oxygens_on_Hf": 0.65}, "V": {"effective_coordination_number": 3.91, "oxygen_bond_angstrom": 1.711, "share_of_its_oxygens_on_Si": 0.12, "share_of_its_oxygens_on_Hf": 0.38}}, "Si_O_Si_bridges": 47, "oxygens_on_one_Si": 3, "O_O_bonds": 0}, "structure_from_the_learned_potentials": {"cell_angstrom": [10.5, 10.5, 29.0], "elements": "O O O Si O O Si Si O O O O O O Si O O Si Si O O O Si O O Si Si Si Si O O O Si Si O O O O O O O O O Si O Si O O O O O O Si Si Si O Si O Si O Si O O Si O Si Si O O O O O O O Hf O O O Hf O O O Hf O O O O Hf Hf Hf O Hf Hf Hf O Hf Hf O Hf O Hf Hf O O O Hf Hf O O O O O Hf O O O Hf O O O Hf Hf O Hf O Hf Hf O O O O O O O O O Hf O O O O O O O V O O O Sr Sr O O Sr Sr V Sr O O O Sr O O O", "tags": "0010101110110011100001100000111101010111100011001100110001111111000011002121222112111212221121211121112122122111121222122221211111122211222212121111111111111111111", "positions_angstrom": [[1.993, 1.491, 8.652], [4.124, 2.274, 7.255], [2.184, 8.467, 12.071], [9.264, 4.665, 5.73], [8.668, 9.167, 10.066], [5.684, 2.677, 5.223], [4.715, 9.933, 9.291], [3.566, 3.768, 11.06], [9.82, 1.792, 11.326], [8.797, 4.752, 7.285], [6.998, 8.624, 12.003], [0.961, 5.782, 9.486], [2.145, 7.383, 7.715], [10.11, 0.345, 8.407], [6.59, 4.59, 10.851], [0.434, 6.611, 11.964], [3.483, 3.571, 9.466], [0.971, 0.713, 7.644], [4.201, 2.12, 5.649], [4.209, 0.537, 5.287], [8.827, 8.846, 5.74], [1.868, 0.227, 10.928], [8.663, 10.422, 8.974], [0.707, 1.694, 6.361], [6.186, 9.282, 5.72], [2.077, 8.446, 6.482], [9.853, 7.606, 6.05], [4.667, 9.713, 6.108], [3.334, 0.844, 11.243], [4.616, 7.526, 12.243], [7.791, 3.68, 11.486], [6.755, 4.547, 9.212], [0.854, 7.152, 8.679], [9.236, 3.213, 10.835], [7.365, 2.613, 7.354], [5.115, 4.162, 11.362], [4.688, 10.034, 7.696], [3.726, 8.802, 9.986], [0.326, 8.074, 16.558], [0.815, 8.438, 9.774], [4.102, 10.214, 12.224], [10.065, 7.369, 7.676], [2.804, 2.816, 5.076], [7.881, 3.848, 8.272], [6.082, 9.517, 9.971], [9.449, 0.645, 12.352], [1.689, 9.894, 7.087], [1.978, 3.761, 7.353], [10.417, 4.186, 11.276], [6.784, 6.118, 11.37], [3.549, 8.567, 5.807], [7.71, 10.076, 7.743], [3.71, 8.691, 11.624], [0.951, 5.42, 11.105], [2.926, 2.761, 8.222], [8.186, 3.61, 5.057], [1.425, 3.113, 5.968], [7.762, 0.839, 9.964], [7.386, 9.882, 10.896], [7.881, 0.222, 12.341], [6.212, 7.255, 12.382], [10.339, 9.768, 12.066], [4.253, 0.872, 9.901], [1.124, 9.278, 11.124], [9.304, 6.249, 5.314], [7.235, 2.443, 5.732], [7.643, 9.903, 6.133], [7.726, 0.898, 5.441], [9.025, 3.232, 9.248], [2.467, 4.86, 11.493], [0.268, 4.088, 5.397], [0.856, 7.983, 5.498], [8.318, 4.815, 23.89], [9.435, 8.276, 20.295], [1.774, 3.062, 23.514], [1.562, 1.294, 20.04], [8.316, 1.316, 23.886], [0.303, 10.064, 22.129], [9.689, 8.313, 22.415], [4.153, 1.315, 20.171], [5.884, 1.259, 16.193], [0.301, 3.065, 22.127], [5.512, 8.533, 18.493], [9.711, 1.239, 13.845], [9.431, 4.836, 20.293], [3.026, 10.07, 21.931], [4.179, 8.274, 20.11], [1.775, 10.064, 23.516], [1.775, 6.562, 23.51], [7.026, 6.563, 23.518], [8.843, 9.497, 15.057], [2.816, 3.018, 19.792], [4.441, 8.315, 22.413], [2.758, 10.091, 19.771], [3.069, 8.315, 23.882], [8.127, 9.947, 19.865], [7.975, 6.6, 19.822], [6.485, 6.686, 18.374], [7.022, 3.063, 23.515], [9.398, 9.974, 18.377], [8.121, 3.199, 19.876], [0.201, 4.811, 18.628], [0.626, 1.314, 23.942], [6.922, 4.835, 19.983], [3.069, 4.813, 23.881], [9.689, 1.314, 22.415], [0.143, 1.288, 18.515], [5.878, 8.317, 23.943], [5.551, 3.062, 22.125], [1.375, 10.076, 18.17], [9.188, 1.334, 20.198], [0.364, 4.876, 16.554], [5.215, 1.308, 18.017], [3.027, 6.565, 21.927], [4.081, 3.122, 18.104], [5.553, 6.565, 22.128], [4.436, 1.313, 22.415], [0.628, 4.816, 23.94], [9.29, 6.552, 18.291], [8.277, 10.064, 21.932], [7.024, 10.064, 23.515], [9.687, 4.814, 22.415], [8.319, 8.314, 23.888], [5.514, 4.793, 18.469], [0.628, 8.311, 23.941], [2.842, 6.489, 19.768], [0.202, 8.299, 18.604], [6.649, 2.604, 18.686], [1.681, 8.322, 20.012], [10.06, 1.244, 16.508], [6.527, 10.359, 18.704], [8.275, 6.564, 21.932], [0.303, 6.563, 22.121], [5.877, 4.813, 23.94], [6.934, 8.34, 20.083], [1.666, 4.762, 20.058], [4.44, 4.813, 22.411], [5.875, 1.313, 23.941], [3.022, 3.059, 21.928], [3.068, 1.315, 23.89], [4.185, 4.752, 20.277], [8.273, 3.067, 21.931], [1.132, 10.057, 14.886], [5.555, 10.065, 22.122], [0.406, 6.483, 15.825], [3.984, 10.074, 18.108], [3.276, 2.342, 11.823], [9.342, 3.157, 18.295], [7.836, 2.748, 16.337], [2.824, 4.542, 16.455], [1.382, 6.525, 18.304], [1.394, 3.035, 18.214], [6.418, 9.848, 14.592], [2.749, 8.776, 16.139], [10.117, 0.127, 15.178], [9.181, 7.651, 12.857], [6.672, 7.049, 13.886], [9.572, 6.394, 14.828], [1.967, 6.507, 15.171], [7.331, 6.685, 16.095], [3.951, 6.129, 18.076], [5.529, 8.504, 16.494], [6.285, 4.556, 16.669]]}, "structure_after_r2SCAN": {"cell_angstrom": [10.5, 10.5, 29.0], "elements": "O O O Si O O Si Si O O O O O O Si O O Si Si O O O Si O O Si Si Si Si O O O Si Si O O O O O O O O O Si O Si O O O O O O Si Si Si O Si O Si O Si O O Si O Si Si O O O O O O O Hf O O O Hf O O O Hf O O O O Hf Hf Hf O Hf Hf Hf O Hf Hf O Hf O Hf Hf O O O Hf Hf O O O O O Hf O O O Hf O O O Hf Hf O Hf O Hf Hf O O O O O O O O O Hf O O O O O O O V O O O Sr Sr O O Sr Sr V Sr O O O Sr O O O", "tags": "0010101110110011100001100000111101010111100011001100110001111111000011002121222112111212221121211121112122122111121222122221211111122211222212121111111111111111111", "positions_angstrom": [[1.993, 1.491, 8.652], [4.124, 2.274, 7.255], [2.216, 8.382, 12.034], [9.264, 4.665, 5.73], [8.672, 9.111, 10.03], [5.684, 2.677, 5.223], [4.741, 9.924, 9.3], [3.578, 3.714, 11.066], [9.809, 1.766, 11.493], [8.797, 4.752, 7.285], [7.136, 8.494, 12.033], [0.981, 5.78, 9.488], [2.145, 7.383, 7.715], [10.11, 0.345, 8.407], [6.594, 4.508, 10.845], [0.469, 6.525, 11.988], [3.495, 3.547, 9.476], [0.971, 0.713, 7.644], [4.201, 2.12, 5.649], [4.209, 0.537, 5.287], [8.827, 8.846, 5.74], [1.828, 0.175, 10.953], [8.674, 10.391, 8.978], [0.707, 1.694, 6.361], [6.186, 9.282, 5.72], [2.077, 8.446, 6.482], [9.853, 7.606, 6.05], [4.667, 9.713, 6.108], [3.296, 0.8, 11.24], [4.685, 7.562, 12.298], [7.822, 3.662, 11.514], [6.736, 4.498, 9.214], [0.854, 7.152, 8.679], [9.258, 3.153, 10.856], [7.365, 2.613, 7.354], [5.14, 4.041, 11.394], [4.688, 10.034, 7.696], [3.767, 8.759, 9.97], [0.336, 7.25, 16.644], [0.814, 8.417, 9.767], [4.062, 10.185, 12.216], [10.065, 7.369, 7.676], [2.804, 2.816, 5.076], [7.881, 3.848, 8.272], [6.07, 9.552, 10.096], [9.483, 0.526, 12.432], [1.689, 9.894, 7.087], [1.978, 3.761, 7.353], [10.492, 4.1, 11.22], [6.737, 6.05, 11.304], [3.549, 8.567, 5.807], [7.71, 10.076, 7.743], [3.738, 8.663, 11.606], [0.991, 5.364, 11.089], [2.926, 2.761, 8.222], [8.186, 3.61, 5.057], [1.425, 3.113, 5.968], [7.825, 0.802, 10.015], [7.449, 9.824, 10.939], [7.91, 0.14, 12.396], [6.267, 7.17, 12.356], [10.334, 9.635, 12.091], [4.213, 0.848, 9.9], [1.122, 9.202, 11.138], [9.304, 6.249, 5.314], [7.235, 2.443, 5.732], [7.643, 9.903, 6.133], [7.726, 0.898, 5.441], [9.008, 3.204, 9.269], [2.516, 4.84, 11.501], [0.268, 4.088, 5.397], [0.856, 7.983, 5.498], [8.366, 3.952, 24.0], [9.491, 7.429, 20.401], [1.822, 2.199, 23.624], [1.614, 0.453, 20.147], [8.363, 0.452, 23.996], [0.35, 9.2, 22.239], [9.736, 7.449, 22.526], [4.204, 0.47, 20.287], [5.922, 0.488, 16.358], [0.348, 2.201, 22.237], [5.575, 7.703, 18.613], [9.858, 0.918, 13.978], [9.482, 3.98, 20.404], [3.073, 9.207, 22.041], [4.238, 7.41, 20.223], [1.822, 9.2, 23.627], [1.822, 5.698, 23.62], [7.073, 5.699, 23.628], [8.935, 9.054, 15.011], [2.857, 2.186, 19.897], [4.488, 7.452, 22.523], [2.803, 9.239, 19.881], [3.116, 7.452, 23.993], [8.189, 9.101, 19.972], [8.023, 5.752, 19.914], [6.539, 5.844, 18.445], [7.069, 2.199, 23.625], [9.44, 9.131, 18.466], [8.162, 2.359, 19.988], [0.236, 3.974, 18.724], [0.673, 0.45, 24.053], [6.974, 4.001, 20.076], [3.116, 3.949, 23.991], [9.736, 0.45, 22.525], [0.194, 0.444, 18.64], [5.925, 7.453, 24.053], [5.598, 2.198, 22.235], [1.421, 9.236, 18.279], [9.243, 0.485, 20.306], [0.32, 4.088, 16.623], [5.252, 0.483, 18.173], [3.075, 5.701, 22.037], [4.1, 2.279, 18.204], [5.601, 5.701, 22.238], [4.484, 0.449, 22.525], [0.675, 3.952, 24.05], [9.349, 5.706, 18.404], [8.324, 9.2, 22.042], [7.071, 9.2, 23.625], [9.734, 3.95, 22.526], [8.366, 7.45, 23.998], [5.558, 3.952, 18.561], [0.675, 7.447, 24.051], [2.892, 5.638, 19.865], [0.244, 7.448, 18.705], [6.667, 1.806, 18.806], [1.731, 7.476, 20.113], [10.14, 0.519, 16.638], [6.574, 9.546, 18.862], [8.323, 5.7, 22.042], [0.351, 5.699, 22.231], [5.924, 3.95, 24.05], [6.994, 7.491, 20.175], [1.709, 3.918, 20.163], [4.487, 3.95, 22.521], [5.922, 0.449, 24.051], [3.069, 2.195, 22.038], [3.115, 0.451, 24.001], [4.239, 3.897, 20.381], [8.32, 2.203, 22.041], [1.228, 9.456, 14.963], [5.602, 9.201, 22.232], [0.368, 5.681, 15.864], [4.032, 9.222, 18.228], [3.236, 2.3, 11.838], [9.364, 2.33, 18.403], [7.868, 1.982, 16.414], [2.813, 3.686, 16.488], [1.429, 5.682, 18.415], [1.425, 2.206, 18.316], [6.446, 9.235, 14.762], [2.719, 7.995, 16.226], [10.237, -0.37, 15.177], [9.249, 7.402, 13.058], [6.702, 6.832, 13.862], [9.548, 5.701, 14.83], [1.944, 5.698, 15.235], [7.194, 5.875, 16.033], [3.983, 5.262, 18.167], [5.616, 7.723, 16.613], [6.279, 3.741, 16.729]]}, "run_times": ["melt and quench of 2 cells with the learned potential PET-MAD, 64 runs (163 atoms): 2,560 to 5,248 s each on 4 vCPUs (AMD EPYC, Intel Xeon).", "r²SCAN relaxation, 128 runs (163 atoms): 107 to 1,574 s each on 16 vCPUs (AMD EPYC, Intel Xeon).", "HSE06 single point, 4 runs (163 atoms): 439 to 1,027 s each on 16 vCPUs (AMD EPYC, Intel Xeon)."]}